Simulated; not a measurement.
{"formula": "SnSO4", "space_group": "P-1", "property": "large polarons", "method": {"name": "r²SCAN+rVV10, by Fröhlich's model and Feynman's solution of it, from the band masses, the Born charges and the vibrations at Γ, with the response to a field in r²SCAN", "program": "dft", "known_error": "In our tests on six simple semiconductors and halides, the electrons' coupling lay within 20% of the value that follows from measurements in five (listed by Devreese, arXiv:cond-mat/0004497) and was half of it in CuCl (whose measured phonon we took from memory), and holes, edges of d or f bands and compounds of Pb, Bi or Po weren't tested."}, "notes": ["Spin–orbit coupling is left out. Where an edge is made of the levels of Sn, other than s levels, it can change that carrier's mass severalfold, and the other values change with the mass.", "Masses are in electron masses, at the polar phonons' energy from each band edge, and α is the Fröhlich coupling. The model leaves out short-range forces, which can trap a carrier whatever its α.", "Here k is in the reciprocal vectors of the cell that is given.", "The remaining notes are on the crystal's structure and ground state.", "The gap in r²SCAN+rVV10 is typically 20 to 30% too narrow, by our tests."], "values": {"electron_frohlich_coupling": 3.59, "electron_polaron_binding_meV": 164, "electron_polaron_mass_m_e": 1.7, "hole_frohlich_coupling": 4.7, "hole_polaron_binding_meV": 218, "hole_polaron_mass_m_e": 4.5, "mean_longitudinal_polar_phonon_meV": 43}, "structure": {"cell": {"a": 4.79, "b": 4.966, "c": 7.246, "alpha": 96.71, "beta": 100.67, "gamma": 88.03}, "sites": [["Sn", "2i", 0.2298, 0.6949, 0.6991], ["S", "2i", 0.257, 0.8122, 0.191], ["O", "2i", 0.0346, 0.1766, 0.7708], ["O", "2i", 0.2642, 0.6764, 0.9999], ["O", "2i", 0.359, 0.0962, 0.2096], ["O", "2i", 0.4431, 0.6576, 0.3305]], "relaxed_in": "r²SCAN+rVV10", "starting_structure": "a calculated one from the Materials Project"}, "ground_state": {"method": "r²SCAN+rVV10", "program": "dft", "energy_above_hull_meV_per_atom": 72, "magnetic_order": "none"}, "notes_on_the_results": {"notes": ["ε∞ is 3.57 and ε₀ is 21.4, and 1/ε∞ − 1/ε₀, as a mean over directions, is 0.222. The longitudinal polar modes that screen most lie between 18 and 150 meV. One mean stands for them only roughly.", "Electrons, at a point near k = (0.02, −0.37, 0.43): the conductivity mass is 0.69, and α uses ⟨√m⟩² = 0.73. Summed over the polar modes, α is 3.59, and with a mean phonon of 43 meV the length √(ħ/2mω) is 11.0 Å. The polaron is bound by 164 meV, and its mass is 1.7. Another valley at a point near k = (0.5, 0, −0.5), 0.09 eV further from the gap, is left out.", "Holes, at the zone-boundary point k = (0, 0.5, −0.5): the conductivity mass is 1.1, and α uses ⟨√m⟩² = 1.2. Summed over the polar modes, α is 4.70, and with a mean phonon of 43 meV the length √(ħ/2mω) is 8.5 Å. The polaron is bound by 218 meV, and its mass is 4.5.", "The remaining notes are on the crystal's structure and ground state.", "The crystal's relaxation began in space group P-1 with 24 atoms in the primitive cell, and ended within 0.03 Å of a smaller cell in that group.", "Another structure of this formula, a measured one (COD 2106908) in space group Pnma, lies 18 meV per atom below the crystal."]}, "run_times": {"this_property": ["r²SCAN+rVV10 finite-difference Γ-point phonons with their ground state (12 atoms, 60 k-points): 77 s on 16 vCPUs (AMD EPYC).", "r²SCAN DFPT permittivity and Born charges with their ground state (12 atoms, 60 k-points, further k-points of its own for the field's response): 14 s on 16 vCPUs (AMD EPYC).", "r²SCAN+rVV10 single point with band energies, 2 runs (12 atoms, 60 k-points): 9 s (bands at 189 k-points) and 21 s (bands at 393 k-points) on 16 vCPUs (AMD EPYC).", "r²SCAN+rVV10 single point with band energies, 4 runs (12 atoms, 60 k-points): from 11 s (bands at 1 k-point) to 13 s (bands at 22 k-points) on 4 vCPUs (AMD EPYC), summing to 50 s.", "Together these used 36 vCPU-minutes."]}}